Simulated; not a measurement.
{"formula": "Cs2SnP2", "space_group": "Ibam", "property": "Bader charges", "method": {"name": "r²SCAN+rVV10, with Bader's analysis of the density", "program": "our DFT code", "known_error": "In our tests on over 100 crystals, our DFT code's and VASP's mean charges of an element differed by 0.01 e in the median, and by about 0.3 e at most, in perchlorates, where our DFT code's match a calculation with all the electrons."}, "notes": ["A Bader charge is not an oxidation state: in a salt it's usually smaller, and in an alloy it also counts how the atoms share the space.", "Our own script averages the atoms' charges, and gives any maximum of the density on a bond between two like atoms of a non-metal or metalloid to those atoms.", "The values leave out spin–orbit coupling.", "The remaining notes are on the crystal's structure and ground state.", "The gap in r²SCAN+rVV10 is typically 20 to 30% too narrow, by our tests."], "values": {"mean_charges_e": {"Cs": 0.75, "Sn": 0.91, "P": -1.21}, "mean_basin_volumes_Å3": {"Cs": 41.1, "Sn": 20.8, "P": 40.0}}, "structure": {"cell": {"a": 7.574, "b": 14.368, "c": 6.735}, "sites": [["Cs", "8j", 0.1559, 0.351, 0], ["Sn", "4a", 0, 0, 0.25], ["P", "8j", 0.1734, 0.096, 0]], "relaxed_in": "r²SCAN+rVV10", "starting_structure": "a calculated one, made by putting other elements into a structure from the Materials Project or the Crystallography Open Database and relaxing it with the learned potential PET-OMat"}, "ground_state": {"method": "r²SCAN+rVV10", "program": "our DFT code", "energy_above_hull_meV_per_atom": 9, "magnetic_order": "none"}, "run_times": {"this_property": ["Our DFT code, r²SCAN+rVV10 single point with Bader charges (10 atoms, 120 k-points): 31 s on 4 vCPUs (Intel Xeon)."]}}